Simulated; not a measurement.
{"formula": "Zr2VAl", "space_group": "P4/mmm", "property": "magnetic ground state among collinear orders", "method": {"name": "r²SCAN", "program": "dft", "known_error": "On metals of V to Ni other than oxides and halides in our tests, it told rightly whether a magnet has a net moment or is an antiferromagnet in 82 of 96, made strong magnets' net moments 14% too large on average, and gave moments to 13 of 22 that have no magnetic order. Its competing phases and elements may have used any of our builds. Put on one zero, their energies agreed within 0.13 meV per atom in nine of ten, but about one magnetic run in fifty ended in another state."}, "notes": ["The moments are spins alone, and a site's is that within a sphere whose radius is about 0.4 of its atom's shortest bond.", "Moments that are too large can reverse the polarisation's sign, as they do in iron.", "In our tests r²SCAN made most magnetic metals' net moments too large, a few by over half. A weak moment can be several times too large, and even a large one may not be real."], "caution": "Some of these results are doubtful; see the notes after them.", "values": {"magnetic_order": "ferromagnetic", "kind_of_order_is_decided_in_this_method": true, "net_moment_μB_per_formula_unit": 1.89, "magnetisation_T": 0.29, "site_moments_μB": {"Zr": -0.09, "V": 1.95}, "spin_polarisation_at_fermi_level_percent": -70, "list_of_orders": [{"order": "parallel spins", "energy_meV_per_magnetic_atom": 0}, {"order": "spins opposed in none of the V–V pairs at 3.44 Å and half at 6.51 Å", "energy_meV_per_magnetic_atom": 11.2}, {"order": "spins opposed in none of the V–V pairs at 3.44 Å and all at 6.51 Å", "energy_meV_per_magnetic_atom": 21}, {"order": "spins opposed in all of the V–V pairs at 3.44 Å and all at 6.51 Å", "energy_meV_per_magnetic_atom": 23}]}, "structure": {"cell": {"a": 3.439, "c": 6.509}, "sites": [["Zr", "2g", 0, 0, 0.2441], ["V", "1c", 0.5, 0.5, 0], ["Al", "1d", 0.5, 0.5, 0.5]], "relaxed_in": "r²SCAN", "starting_structure": "a calculated one from the Alexandria database"}, "ground_state": {"method": "r²SCAN", "program": "dft", "energy_above_hull_meV_per_atom": 51}, "notes_on_the_results": {"notes": ["By their coarse meshes of k-points, the list's energies can be several meV off.", "The polarisation is averaged over about 0.1 eV, and is negative since it favours the minority spin.", "This is the lowest state found from eight collinear starts. The list's distances and energies, per V, are from rougher runs with fewer k-points, on the structure relaxed from parallel spins. With the two compared states relaxed and with the full k-points, the best other state of short period (spins opposed in all of the pairs at 3.44 Å and all at 6.51 Å) lies 19.9 meV per V higher. An order that turns over less often, as with two layers up and two down, or unevenly, as with one spin in four, lies closer to parallel spins, at +10.1 meV per V with the full k-points, but isn't counted as the best other state. The list leaves out further states, from +47 up."]}}